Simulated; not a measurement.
{"formula": "GaAs", "space_group": "F-43m", "property": "sound speeds, the Debye temperature, and rough estimates of the thermal conductivity", "method": {"name": "Christoffel's equation for sound, starting from the crystal as relaxed in PBE+D3", "program": "dft", "run_in": "PBE+D3", "by_quantity": ["Debye temperature, longitudinal speed of sound, transverse speed of sound: PBE+D3, from the elastic constants"], "in_general": "The elastic constants, from strained cells in the ground state's own method, give the speeds and the Debye temperature. Cahill's model gives the conductivity of a glass, and Slack's formula a rough one for the crystal, with no scattering calculated and the anharmonicity guessed from Poisson's ratio. In our test on 51 measured crystals, with r²SCAN's elastic constants, Slack's was typically off by a factor of 2.6, either way. The ground state's own program gives the stresses. Our own scripts fit the elastic constants to them, and apply the published formulas."}, "structure": {"cell": {"a": 5.675}, "sites": [["Ga", "4a", 0, 0, 0], ["As", "4c", 0.25, 0.25, 0.25]], "relaxed_in": "PBE+D3", "starting_structure": "a measured one from the Crystallography Open Database"}, "values": {"longitudinal_sound_speed_of_a_polycrystal_in_km/s": 4.87, "shear_sound_speed_of_a_polycrystal_in_km/s": 2.84, "Debye_mean_of_the_sound_speeds_in_km/s": 3.13, "highest_sound_speed_in_any_direction_in_km/s": 5.17, "lowest_sound_speed_in_any_direction_in_km/s": 2.36, "acoustic_impedance_of_a_polycrystal_in_MRayl": 25.6, "Debye_temperature_from_the_elastic_constants_in_K": 328, "least_lattice_thermal_conductivity_at_300_K_by_Cahill's_model_in_W/(m_K)": 0.68, "lattice_thermal_conductivity_at_300_K_by_Slack's_formula_in_W/(m_K)": 23.2}, "notes_on_the_results": {"notes": ["Sound, from the elastic constants by the DFT code's PBE+D3: in a polycrystal 4.87 km/s lengthwise and 2.84 in shear, from a bulk modulus of 67.8 GPa, a shear modulus of 42.5 GPa and a density of 5.26 g/cm³. Its acoustic impedance is 25.6 MRayl.", "The three waves' speeds in km/s are 4.51, 3.23 and 3.23 along a. Over all directions they range from 2.36 to 5.17.", "Debye temperature: 328 K, from a mean speed of 3.13 km/s, which is over the single crystal's directions and weights the slowest waves most.", "Cahill's model gives 0.68 W/(m K) at 300 K for the conductivity that its lattice would have as a glass, which is roughly the least that it could have.", "Slack's formula gives 23 W/(m K) at 300 K, for 2 atoms in the primitive cell and a Grüneisen parameter of 1.46, which is only guessed from Poisson's ratio, 0.24. No scattering of phonons was calculated."]}, "run_times": {"this_calculation": ["PBE+D3 relaxation in a fixed cell for the elastic constants, 2 runs (2 atoms, 20×20×20 k-mesh, 3 steps): 15 to 24 s each on 16 vCPUs (Intel Xeon)."]}}